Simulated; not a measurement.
{"formula": "Rh3Al4", "space_group": "R-3m", "property": "optical response and colour of a metal", "method": {"name": "r²SCAN", "program": "dft", "known_error": "In our tests on 21 metals, its reflectance near 633 nm missed the measured one by 4 percentage points in the median, but by 19 to 28 in copper, TiN and AuAl₂, and in an earlier test by 38 in VN."}, "notes": ["The spectrum is that of independent particles, without local fields or spin–orbit coupling. The free electrons' damping isn't calculated, but taken as 0.1 eV. The transitions between bands are smeared by 0.1 eV, and their lifetimes, which would smooth peaks and dips, are left out.", "A reflectance is a flat surface's at normal incidence, and the colour is that of its mirror reflection in daylight. They and ε are means over polarisations. The film is free-standing and has that mean ε, and the sunlight is AM1.5G. The sphere is far smaller than the wavelength, and a value for a range is a mean over photon energy.", "The lowest plasmon is taken as the first energy at which ε₁ rises through zero with an ε₂ under 2, or under 5 if that zero is sharp. The strongest peak of energy loss can lie far higher. Over 8 eV ε₁ often grazes zero, so the plasmon can be many eV wide, and another zero could have counted. Its energy hasn't been tested against measurement."], "values": {"unscreened_plasma_energy_of_free_electrons_eV": 5.45, "least_unscreened_plasma_energy_over_polarisations_eV": 4.49, "polarisation_of_plasmon_and_onset": "across c", "lowest_plasmon_eV": 19.9, "interband_onset_eV": null, "reflectance_percent": {"450 nm": 52, "550 nm": 55, "633 nm": 56, "650 nm": 57}, "permittivity_at_633_nm": {"ε1": -4.0, "ε2": 18}, "interband_ε2": {"0.5 eV": 45, "0.75 eV": 39, "1 eV": 24, "1.25 eV": 14, "1.5 eV": 12, "2 eV": 17, "3 eV": 6.9, "5 eV": 7.7}, "plasmonic_quality_−ε1/ε2_at_633_nm": 0.23, "colour_CIELAB": {"L*": 79, "a*": -1, "b*": 3, "C*": 4}, "sunlight_absorbed_by_an_opaque_piece_percent": 39, "daylight_through_a_10_nm_film_percent": 28, "width_of_hyperbolic_range_eV": 0.0, "absorption_of_a_small_sphere_in_water_um2_per_um3": {"400 to 700 nm": 24, "700 to 1350 nm": 7.1}, "mean_interband_ε2_from_800_to_2500_nm": 25}, "structure": {"cell": {"a": 4.187, "c": 20.204}, "sites": [["Rh", "3a", 0, 0, 0], ["Rh", "6c", 0, 0, 0.2527], ["Al", "6c", 0, 0, 0.1291], ["Al", "6c", 0, 0, 0.3815]], "relaxed_in": "r²SCAN", "starting_structure": "a calculated one from the Alexandria database"}, "ground_state": {"method": "r²SCAN", "program": "dft", "energy_above_hull_meV_per_atom": 64, "magnetic_order": "none"}, "notes_on_the_results": {"notes": ["The free electrons' plasma energy is 5.45 eV (5.9 across c and 4.5 along c). The plasmon is given for light polarised across c, where the crystal conducts best. That polarisation's ε₁ first rises through zero at 3.19 eV, but with an ε₂ of 6.3 that is too damped to count as a plasmon. The lowest zero that is sharp, or has little loss, is the plasmon at 19.90 eV.", "Up to 8 eV, the mean ε₂ of the transitions between bands has local peaks of 20 at 1.8 eV and 8.0 at 4.9 eV. For light polarised across c, the ε₂ of the transitions between bands is already over 1 at 0.3 eV, the lowest energy that is looked at, so no onset is given. A clear window, in which it stays under 1 just above the plasmon, is looked for only where the plasmon lies under 5 eV.", "At 633 nm, depending on the polarisation, it reflects 56% across c and 58% along c, a contrast of 2 points.", "Between 0.5 and 5 eV, a small sphere of it in water absorbs with its most prominent peak at 3.60 eV, where its cross-section for each volume is 50 μm² per μm³ and ε is −0.85 + 5.3i for the polarisation that absorbs most. The sphere's plasmon needs ε₁ near −3.5 and a small ε₂.", "From 6.57 eV to 6.89 eV, ε₁ is negative for one polarisation and positive for another, and that is the widest of several such stretches. But to count as hyperbolic it has to be larger in size than ε₂ in both, and no such range is 0.05 eV wide. Within that stretch it comes nearest at 6.80 eV, where ε is 0.90 + 6.5i across c and −0.20 + 6.1i along c."]}, "run_times": {"this_property": ["r²SCAN single point with independent-particle optics (7 atoms, 784 k-points, 80 bands, k·p interpolation between the k-points): 92 s on 4 vCPUs (Intel Xeon)."]}}